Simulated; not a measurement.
{"formula": "Ba2ScSb2", "space_group": "Ibam", "property": "band gap", "method": {"name": "HSE06, without phonons or spin–orbit coupling", "program": "dft", "known_error": "In our tests HSE06 closed several narrow gaps, of up to 0.3 eV, and an optical one of 0.75 eV. A zero can also be false where the real crystal has a lower symmetry."}, "notes": ["The run keeps the crystal's symmetry, so it could miss a gap that needs orbitals or charges to order.", "The remaining notes are on the crystal's structure and ground state.", "r²SCAN+rVV10 can give a metal moments that are too large, or that the real one lacks, and can choose the wrong order."], "values": {"band_gap_eV": 0.0, "sizes_of_the_largest_moments_within_atomic_spheres_μB": {"Sc": 0.48}}, "structure": {"cell": {"a": 7.591, "b": 14.367, "c": 6.995}, "sites": [["Ba", "8j", 0.1796, 0.355, 0], ["Sc", "4a", 0, 0, 0.25], ["Sb", "8j", 0.2176, 0.1116, 0]], "relaxed_in": "r²SCAN+rVV10", "starting_structure": "a calculated one from the Alexandria database"}, "ground_state": {"method": "r²SCAN+rVV10", "program": "dft", "energy_above_hull_meV_per_atom": 40, "band_gap_eV": 0.0, "band_gap_with_spin_orbit_eV": 0.0, "magnetic_order": "antiferromagnetic"}, "notes_on_the_results": {"notes": ["The valence and conduction bands overlap, by at least 0.23 eV."]}, "run_times": {"this_property": ["HSE06 single point with band energies (20 atoms, 18 k-points, bands at 10 k-points, spin-polarised): 70 s on 32 vCPUs (AMD EPYC)."]}}